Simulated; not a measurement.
{"formula": "SrCa2Ni", "space_group": "Cmcm", "property": "Bader charges", "method": {"name": "r²SCAN+rVV10, with Bader's analysis of the density", "program": "our DFT code", "known_error": "In our tests on over 100 crystals, our DFT code's and VASP's mean charges of an element differed by 0.01 e in the median, and by about 0.3 e at most, in perchlorates, where our DFT code's match a calculation with all the electrons."}, "notes": ["A Bader charge is not an oxidation state: in a salt it's usually smaller, and in an alloy it also counts how the atoms share the space.", "Our own script averages the atoms' charges, and gives any maximum of the density on a bond between two like atoms of a non-metal or metalloid to those atoms.", "Electrons between the atoms, as in an electride, count as an atom's unless the density has a maximum there."], "values": {"mean_charges_e": {"Sr": 0.98, "Ca": 0.8, "Ni": -2.58}, "mean_basin_volumes_Å3": {"Sr": 28.0, "Ca": 26.4, "Ni": 48.8}}, "structure": {"cell": {"a": 4.066, "b": 13.18, "c": 9.671}, "sites": [["Sr", "4c", 0, 0.0799, 0.25], ["Ca", "8f", 0, 0.3468, 0.0709], ["Ni", "4c", 0, 0.7505, 0.25]], "relaxed_in": "r²SCAN+rVV10", "starting_structure": "a calculated one from the Alexandria database"}, "ground_state": {"method": "r²SCAN+rVV10", "program": "our DFT code", "energy_above_hull_meV_per_atom": 88, "magnetic_order": "none"}, "notes_on_the_results": {"notes": ["The remaining notes are on the crystal's structure and ground state.", "Another structure of this formula, one from Alexandria in space group C2/m, lies 34 meV per atom below the crystal."]}, "run_times": {"this_property": ["Our DFT code, r²SCAN+rVV10 single point with Bader charges (8 atoms, 400 k-points): 17 s on 16 vCPUs (Intel Xeon)."]}}